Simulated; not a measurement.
{"formula": "Zr3Cu2Zn", "space_group": "P4/mmm", "property": "magnetic ground state among collinear orders", "method": {"name": "r²SCAN", "program": "dft", "known_error": "On metals with no moment on V to Ni or in an f shell in our tests, it told rightly whether a magnet has a net moment or is an antiferromagnet in 4 of 7, gave moments to 7 of 18 that have no magnetic order, and made weak magnets' moments several times too large. Its competing phases and elements may have used any of our builds. Put on one zero, their energies agreed within 0.13 meV per atom in nine of ten, but about one magnetic run in fifty ended in another state."}, "notes": ["The moments are spins alone, and a site's is that within a sphere whose radius is about 0.4 of its atom's shortest bond.", "A label such as Zr1 counts that element's sites, in the structure's order.", "r²SCAN can give a metal moments that are too large, or that the real one lacks, and can choose the wrong order."], "caution": "Some of these results are doubtful; see the notes after them.", "values": {"magnetic_order": "ferromagnetic", "kind_of_order_is_decided_in_this_method": false, "net_moment_μB_per_formula_unit": 1.37, "magnetisation_T": 0.15, "site_moments_μB": {"Zr1": 0.47, "Zr2": 0.12, "Cu": 0.08}, "spin_polarisation_at_fermi_level_percent": -3, "list_of_orders": [{"order": "spins opposed in none of the Zr1–Zr1 pairs at 3.27 Å and all at 9.93 Å", "energy_meV_per_magnetic_atom": -0.1}, {"order": "parallel spins", "energy_meV_per_magnetic_atom": 0}, {"order": "spins opposed in none of the Zr1–Zr1 pairs at 3.27 Å and half at 9.93 Å", "energy_meV_per_magnetic_atom": 0.3}, {"order": "spins opposed in 1/4 of the Zr1–Zr1 pairs at 3.27 Å and none at 9.93 Å", "energy_meV_per_magnetic_atom": 29}]}, "structure": {"cell": {"a": 3.269, "c": 9.925}, "sites": [["Zr", "1a", 0, 0, 0], ["Zr", "2g", 0, 0, 0.3278], ["Cu", "2h", 0.5, 0.5, 0.1693], ["Zn", "1d", 0.5, 0.5, 0.5]], "relaxed_in": "r²SCAN", "starting_structure": "a calculated one from the Alexandria database"}, "ground_state": {"method": "r²SCAN", "program": "dft", "energy_above_hull_meV_per_atom": 43}, "notes_on_the_results": {"notes": ["By their coarse meshes of k-points, the list's energies can be several meV off.", "The polarisation is averaged over about 0.1 eV, and is negative since it favours the minority spin.", "The magnetic order is undecided, since the lowest states are too close to rank with confidence. One of them has opposed spins and no net moment, and the values are for another.", "No state is clearly lower than this one, of those found from ten collinear starts. The list's distances and energies, per magnetic atom, are from rougher runs with fewer k-points, on the structure relaxed from parallel spins. With the full k-points, and relaxed only where that promised a gain, the best other state lies 0.2 meV per magnetic atom lower. That is so slight that parallel spins are shown by convention. The list leaves out further states, from +54 up. The atoms that count as magnetic here are 1/3 of the Zr."]}}